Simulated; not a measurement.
{"material": "amorphous SiO₂/largely crystalline HfO₂ with an oxide layer of 50% Pm and 50% Zr, at 3.6×10¹⁴ cations/cm²", "family": "thinner and thicker dipole layers between amorphous silica and largely crystalline hafnia", "design": {"dopant": "Pm", "codopant": "Zr", "share": 50, "cations": 4}, "added_cations_1e14_per_cm2": {"Pm": 1.81, "Zr": 1.81}, "method": "Learned potentials made this structure. NEP89 quenched the two films, and PET-MAD relaxed them, and then, with every mass set to 25 u, melted the middle of the stack at 5000 K, held it at 3200 K for 4.5 ps, cooled it to 1400 K in 9 ps and then to 100 K, and relaxed it. r²SCAN in our DFT code at 500 eV (PAW, Γ point, dipole correction) then relaxed it for up to 12 steps, towards 0.12 eV/Å. Atoms tagged 0 stayed where the potentials put them, and those tagged 2 moved as one body. The undoped stacks' and crystalline oxides' values were calculated beforehand in our DFT code, with the same PAW files. A threshold shift is the vacuum step of a blank, which is the same stack with a layer of HfO₂, less this stack's. The learned potential is poor for open 4f shells, so it melted La in place of Pm, and only the DFT relaxation tells the two apart. There Pm is trivalent, with its 4f electrons held in the core, so their levels are left out of the gap. The blank's layer has as many cations as this one. What HSE06 adds to the blank is taken from a blank with eight. No cell was tested for whether bonds still join the silica to the hafnia.", "check_against_measurements": "At this dose the method failed its check. With La, Al and Y, mean shifts from the blank were 0.165 V off, where predicting no shift gives 0.166, though the three came out in the measured order. From the stack with no layer, which wasn't the check's zero, they were 0.05 V off. The measured values were interpolated or scaled from other doses, and the other elements and quantities are unchecked at this one. No measured shift was compared for Pm. No measured shift was compared for Zr.", "limits": "There is no silicon channel, gate metal or fixed charge, and the layer was put at the interface by hand. The potentials have no explicit long-range electrostatics. PET-MAD's energies favour large dipoles more than r²SCAN's do, so it probably exaggerates differences between layers. The slab's free faces can set its gap. The melt's height is fixed by an assumed volume for each oxide, which the added thickness mostly repeats.", "note": "This is one small glass. Its step scatters from glass to glass by 0.6 to 1.2 V, depending on the layer, so only the mean of many is a prediction. A state's shares are as our DFT code divides it among the atoms, and another division would give other shares.", "caution": "Some of these results are doubtful; see the notes after them.", "zero_of_the_shifts": "The blank only adds HfO₂ to HfO₂, which should shift nothing, yet its vacuum step lies 0.21 ± 0.05 V from that of the stack with no layer, for an unknown cause. So the zero of these shifts is unsure by about that much, and those from the blank were mostly more negative than the measured ones.", "threshold_shift_of_all_cells_V": {"mean": -0.258, "standard_error": 0.069, "cells": 127, "mean_from_the_stack_with_no_layer": -0.045}, "r2SCAN": {"vacuum_step_hafnia_less_silica_eV": -0.225, "slab_gap_eV": 3.652, "highest_filled_state_shares": {"Si": 0.0, "O": 0.94, "Hf": 0.06, "Pm": 0.0, "Zr": 0.0}, "lowest_empty_state_shares": {"Si": 0.07, "O": 0.43, "Hf": 0.02, "Pm": 0.01, "Zr": 0.47}, "threshold_shift_V": -0.937, "largest_force_left_eV_per_angstrom": 0.096, "dopants": {"Pm": {"effective_coordination_number": 4.63, "oxygen_bond_angstrom": 2.319, "share_of_its_oxygens_on_Si": 0.4, "share_of_its_oxygens_on_Hf": 0.7}, "Zr": {"effective_coordination_number": 4.4, "oxygen_bond_angstrom": 2.015, "share_of_its_oxygens_on_Si": 0.44, "share_of_its_oxygens_on_Hf": 0.56}}, "Si_O_Si_bridges": 44, "oxygens_on_one_Si": 8, "O_O_bonds": 0}, "structure_from_the_learned_potentials": {"cell_angstrom": [10.5, 10.5, 28.0], "elements": "Si Si O O Si O O Si O Si Si Si O O O O Si Si O O O O Si O O O O O Si O Si O O O O O Si O Si O Si O O O O O O O O O Si O Si Si Si Si O Si O O O O O Si Si O O O O O O Si O Hf O Hf O O O O O O O O O Hf O Hf Hf O O O O O O Hf Hf O Hf Hf O O O O O O Hf Hf O Hf Hf Hf O O Hf O Hf O O Hf O Hf O O Hf Hf O Hf O O O O O O Hf O O O O Hf O Hf O O O Pm O Pm O O O Zr O Zr O", "tags": "01100001000110100010110101011010010101101011100000010111000111101101010122212111112121121221121211112112222111212221222222221211222111221122111111111111111", "positions_angstrom": [[4.136, 7.156, 6.405], [7.132, 9.451, 11.752], [8.099, 2.799, 11.517], [8.192, 3.64, 8.723], [0.783, 10.255, 6.057], [3.46, 0.611, 9.089], [5.888, 6.121, 8.623], [4.545, 6.184, 11.805], [10.328, 5.417, 8.001], [1.398, 2.364, 6.55], [1.23, 7.497, 5.976], [5.948, 7.722, 13.866], [7.369, 8.119, 10.798], [1.045, 3.868, 6.126], [2.741, 2.922, 10.212], [9.166, 0.664, 8.922], [3.33, 0.616, 7.481], [4.938, 7.411, 9.02], [5.862, 6.487, 12.74], [4.761, 0.127, 6.942], [5.239, 2.164, 12.925], [0.894, 5.937, 12.906], [5.347, 4.935, 7.601], [3.409, 0.845, 11.644], [4.253, 4.158, 8.51], [6.98, 8.84, 13.244], [7.31, 9.97, 7.158], [1.044, 6.609, 10.201], [8.58, 7.024, 10.607], [4.71, 5.647, 6.285], [8.693, 3.773, 10.26], [0.608, 2.029, 7.931], [0.932, 1.259, 5.421], [1.058, 0.834, 10.207], [3.703, 7.352, 7.963], [4.654, 4.703, 11.118], [5.804, 9.42, 7.226], [5.244, 2.314, 10.336], [2.165, 5.926, 13.971], [8.168, 1.87, 6.776], [10.441, 1.625, 9.33], [9.794, 10.191, 6.653], [7.914, 1.701, 13.787], [5.88, 10.418, 11.388], [3.339, 6.162, 12.843], [0.265, 6.257, 5.532], [1.03, 7.616, 7.605], [5.348, 8.243, 6.158], [2.071, 10.156, 7.075], [5.714, 8.797, 8.73], [7.937, 3.423, 7.149], [10.131, 3.006, 10.144], [8.584, 0.428, 7.4], [2.605, 1.284, 10.3], [4.228, 3.57, 10.026], [0.714, 7.082, 11.764], [6.418, 3.913, 6.973], [10.377, 4.962, 6.439], [2.784, 7.264, 5.548], [4.458, 7.254, 10.568], [1.353, 8.478, 12.216], [8.429, 5.351, 10.66], [10.313, 1.288, 12.796], [0.256, 6.779, 8.77], [5.007, 1.272, 11.598], [9.579, 7.385, 11.836], [2.973, 2.084, 6.852], [9.31, 7.418, 9.209], [0.846, 8.879, 5.205], [2.305, 4.536, 14.76], [8.918, 4.305, 6.194], [8.789, 1.478, 12.432], [3.574, 0.309, 22.731], [10.194, 7.307, 21.267], [6.06, 2.057, 20.967], [8.661, 5.541, 18.622], [6.058, 5.556, 20.974], [4.721, 7.086, 19.118], [4.551, 2.276, 17.115], [5.887, 3.533, 15.297], [1.889, 0.6, 18.696], [4.71, 8.716, 16.904], [0.809, 9.055, 20.975], [9.831, 7.495, 15.151], [0.806, 5.558, 20.98], [3.281, 9.059, 15.524], [9.859, 5.358, 16.81], [2.281, 2.058, 22.359], [5.575, 0.226, 17.272], [8.822, 3.806, 22.736], [8.783, 2.062, 20.771], [9.972, 9.275, 17.05], [7.056, 9.343, 17.617], [3.536, 2.064, 20.775], [7.069, 1.706, 17.481], [10.194, 3.807, 21.264], [3.259, 2.009, 18.691], [1.97, 8.836, 17.115], [0.846, 3.887, 17.432], [8.688, 2.133, 18.614], [6.059, 9.056, 20.972], [10.052, 2.113, 17.143], [7.498, 3.845, 18.814], [3.534, 9.055, 20.778], [3.572, 3.806, 22.733], [8.78, 5.556, 20.779], [2.28, 5.556, 22.364], [0.654, 7.411, 16.794], [4.5, 8.322, 14.1], [8.738, 8.949, 18.632], [2.28, 9.055, 22.362], [0.84, 0.352, 17.102], [8.823, 0.31, 22.726], [8.821, 7.307, 22.737], [7.529, 9.055, 22.36], [10.052, 7.266, 18.825], [10.197, 0.307, 21.258], [6.381, 3.806, 22.785], [3.531, 5.556, 20.777], [7.531, 2.058, 22.356], [3.571, 7.306, 22.732], [4.947, 0.308, 21.261], [6.384, 0.309, 22.785], [1.131, 3.805, 22.791], [3.483, 5.494, 18.676], [7.529, 5.556, 22.362], [7.331, 5.531, 16.984], [5.989, 3.736, 17.407], [1.134, 0.308, 22.785], [1.131, 7.309, 22.795], [6.381, 7.307, 22.788], [9.521, 0.311, 19.111], [4.76, 0.501, 19.036], [1.609, 10.446, 15.158], [4.943, 3.806, 21.26], [8.783, 9.053, 20.777], [1.807, 5.853, 17.559], [4.361, 0.296, 15.58], [0.809, 2.059, 20.972], [4.944, 7.305, 21.261], [4.752, 3.833, 19.122], [5.943, 7.256, 17.509], [4.794, 5.481, 17.135], [10.026, 3.87, 19.06], [2.209, 3.771, 18.896], [0.024, 9.583, 13.595], [2.044, 7.226, 15.019], [3.483, 2.392, 14.947], [1.993, 2.327, 16.744], [8.192, 4.795, 13.885], [6.679, 7.208, 15.231], [8.464, 6.067, 15.308], [7.499, 7.212, 18.862], [6.843, 3.33, 13.647], [8.419, 10.465, 11.808]]}, "structure_after_r2SCAN": {"cell_angstrom": [10.5, 10.5, 28.0], "elements": "Si Si O O Si O O Si O Si Si Si O O O O Si Si O O O O Si O O O O O Si O Si O O O O O Si O Si O Si O O O O O O O O O Si O Si Si Si Si O Si O O O O O Si Si O O O O O O Si O Hf O Hf O O O O O O O O O Hf O Hf Hf O O O O O O Hf Hf O Hf Hf O O O O O O Hf Hf O Hf Hf Hf O O Hf O Hf O O Hf O Hf O O Hf Hf O Hf O O O O O O Hf O O O O Hf O Hf O O O Pm O Pm O O O Zr O Zr O", "tags": "01100001000110100010110101011010010101101011100000010111000111101101010122212111112121121221121211112112222111212221222222221211222111221122111111111111111", "positions_angstrom": [[4.136, 7.156, 6.405], [7.21, 9.507, 11.608], [8.121, 2.814, 11.403], [8.192, 3.64, 8.723], [0.783, 10.255, 6.057], [3.46, 0.611, 9.089], [5.888, 6.121, 8.623], [4.634, 6.102, 11.763], [10.328, 5.417, 8.001], [1.398, 2.364, 6.55], [1.23, 7.497, 5.976], [6.059, 7.755, 13.641], [7.421, 8.156, 10.69], [1.045, 3.868, 6.126], [2.786, 2.917, 10.259], [9.166, 0.664, 8.922], [3.33, 0.616, 7.481], [4.938, 7.411, 9.02], [6.011, 6.466, 12.57], [4.761, 0.127, 6.942], [5.294, 2.197, 12.752], [1.024, 5.932, 12.812], [5.347, 4.935, 7.601], [3.461, 0.8, 11.608], [4.253, 4.158, 8.51], [7.073, 8.909, 13.091], [7.31, 9.97, 7.158], [1.052, 6.586, 10.174], [8.611, 7.042, 10.565], [4.71, 5.647, 6.285], [8.752, 3.807, 10.214], [0.608, 2.029, 7.931], [0.932, 1.259, 5.421], [1.066, 0.84, 10.204], [3.703, 7.352, 7.963], [4.832, 4.633, 11.064], [5.804, 9.42, 7.226], [5.28, 2.25, 10.189], [2.243, 5.915, 13.918], [8.168, 1.87, 6.776], [10.446, 1.627, 9.33], [9.794, 10.191, 6.653], [7.868, 1.815, 13.671], [5.924, 10.41, 11.233], [3.53, 5.839, 12.896], [0.265, 6.257, 5.532], [1.03, 7.616, 7.605], [5.348, 8.243, 6.158], [2.071, 10.156, 7.075], [5.714, 8.797, 8.73], [7.937, 3.423, 7.149], [10.186, 3.042, 10.105], [8.584, 0.428, 7.4], [2.614, 1.275, 10.308], [4.28, 3.528, 9.997], [0.742, 7.108, 11.726], [6.418, 3.913, 6.973], [10.377, 4.962, 6.439], [2.784, 7.264, 5.548], [4.425, 7.191, 10.555], [1.389, 8.505, 12.108], [8.458, 5.377, 10.59], [10.315, 1.372, 12.742], [0.256, 6.779, 8.77], [5.052, 1.243, 11.484], [9.6, 7.355, 11.809], [2.973, 2.084, 6.852], [9.335, 7.457, 9.172], [0.846, 8.879, 5.205], [2.16, 4.58, 14.857], [8.918, 4.305, 6.194], [8.797, 1.522, 12.38], [3.866, 0.495, 22.284], [10.485, 7.492, 20.82], [6.352, 2.243, 20.52], [8.952, 5.681, 18.207], [6.349, 5.742, 20.527], [4.98, 7.279, 18.692], [4.83, 2.417, 16.716], [5.901, 3.789, 14.907], [2.132, 0.732, 18.403], [4.981, 8.91, 16.489], [1.1, 9.241, 20.528], [10.013, 7.675, 14.782], [1.098, 5.743, 20.533], [3.462, 9.207, 15.199], [10.133, 5.555, 16.377], [2.572, 2.243, 21.912], [5.843, 0.408, 16.829], [9.114, 3.991, 22.289], [9.075, 2.248, 20.324], [10.192, 9.445, 16.602], [7.324, 9.564, 17.192], [3.828, 2.25, 20.328], [7.342, 1.932, 17.042], [10.485, 3.993, 20.817], [3.506, 2.122, 18.28], [2.216, 9.007, 16.818], [1.183, 4.054, 16.846], [8.985, 2.352, 18.171], [6.35, 9.242, 20.525], [10.331, 2.335, 16.68], [7.768, 4.016, 18.46], [3.826, 9.241, 20.331], [3.863, 3.992, 22.286], [9.072, 5.742, 20.332], [2.571, 5.741, 21.917], [0.867, 7.598, 16.502], [4.584, 8.308, 13.765], [8.982, 9.143, 18.202], [2.571, 9.241, 21.915], [1.064, 0.532, 16.816], [9.114, 0.495, 22.279], [9.112, 7.492, 22.29], [7.82, 9.241, 21.913], [10.309, 7.47, 18.431], [10.488, 0.493, 20.812], [6.673, 3.991, 22.338], [3.823, 5.742, 20.33], [7.822, 2.243, 21.909], [3.863, 7.492, 22.285], [5.238, 0.493, 20.814], [6.675, 0.494, 22.338], [1.423, 3.991, 22.344], [3.734, 5.678, 18.259], [7.82, 5.741, 21.915], [7.605, 5.597, 16.59], [6.252, 3.908, 17.053], [1.425, 0.494, 22.338], [1.422, 7.494, 22.348], [6.672, 7.493, 22.341], [9.86, 0.513, 18.611], [5.057, 0.658, 18.594], [1.781, 10.494, 14.807], [5.234, 3.992, 20.813], [9.074, 9.239, 20.33], [2.018, 6.086, 17.29], [4.531, 0.449, 15.165], [1.1, 2.244, 20.525], [5.235, 7.49, 20.814], [5.033, 4.014, 18.697], [6.19, 7.43, 17.112], [5.035, 5.671, 16.719], [10.322, 4.061, 18.591], [2.52, 3.915, 18.331], [0.16, 9.696, 13.509], [2.23, 7.287, 14.806], [3.795, 2.541, 14.691], [2.276, 2.298, 16.367], [8.377, 4.828, 13.592], [6.854, 7.273, 14.96], [8.714, 6.184, 14.933], [7.791, 7.387, 18.376], [6.917, 3.509, 13.323], [8.465, 10.54, 11.683]]}, "notes_on_the_results": {"known_limit": "Where our DFT code holds a lanthanide's 4f shell in the core, it uses pslibrary's PAW files with an added f projector. That projector was set by agreement with VASP, so a repeat in VASP isn't wholly independent. "}, "run_times": ["melt and quench of 2 cells with the learned potential PET-MAD, 64 runs (155 atoms): 2,363 to 4,359 s each on 4 vCPUs (AMD EPYC, Intel Xeon).", "r²SCAN relaxation in our DFT code, 127 runs (155 atoms): 109 to 729 s each on 16 vCPUs (AMD EPYC, Intel Xeon).", "HSE06 single point in our DFT code, 4 runs (155 atoms): 402 to 594 s each on 16 vCPUs (AMD EPYC)."]}